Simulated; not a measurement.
{"material": "amorphous SiO₂/largely crystalline HfO₂ with an oxide layer of 75% Sr and 25% Ta", "family": "dipole layers between amorphous silica and largely crystalline hafnia", "design": {"dopant": "Sr", "codopant": "Ta", "share": 25}, "added_cations_1e14_per_cm2": {"Sr": 5.44, "Ta": 1.81}, "method": "Learned potentials made this structure. NEP89 quenched the two films, and PET-MAD relaxed them, and then, with every mass set to 25 u, melted the middle of the stack at 5000 K, held it at 3200 K for 4.5 ps, cooled it to 1400 K in 9 ps and then to 100 K, and relaxed it. r²SCAN at 500 eV (PAW, Γ point, dipole correction) then relaxed it for up to 12 steps, towards 0.12 eV/Å. Atoms tagged 0 stayed where the potentials put them, and those tagged 2 moved as one body. The undoped stacks' and crystalline oxides' values were calculated beforehand in the DFT code, with the same PAW files. A threshold shift is the vacuum step of a blank, which is the same stack with a layer of HfO₂, less this stack's.", "check_against_measurements": "This method missed its check: for six elements, differences between mean shifts were 0.32 V off, where 0.25 was allowed and predicting no change gives 0.44. That supports a large change's direction, and not its size. The other quantities are unchecked. Measured with Sr alone, in other stacks: the most negative of five caps of unknown dose (Kirsch et al., Applied Physics Letters, 2008), whose shifts were 0.25 to 0.6 V in size (Sivasubramani et al., VLSI Symposium 2007).", "limits": "There is no silicon channel, gate metal or fixed charge, and the layer was put at the interface by hand. The potentials have no explicit long-range electrostatics. PET-MAD's energies favour large dipoles more than r²SCAN's do, so it probably exaggerates differences between layers. The slab's free faces can set its gap. The melt's height is fixed by an assumed volume for each oxide, which the added thickness mostly repeats.", "note": "This is one small glass. Its step scatters from glass to glass by 0.6 to 1.2 V, depending on the layer, so only the mean of many is a prediction. A state's shares are as the DFT code divides it among the atoms, and another division would give other shares.", "zero_of_the_shifts": "The blank only adds HfO₂ to HfO₂, which should shift nothing, yet its vacuum step lies 0.26 ± 0.05 V from that of the stack with no layer, for an unknown cause. So the zero of these shifts is unsure by about that much, and those from the blank were mostly more negative than the measured ones.", "threshold_shift_of_all_cells_V": {"mean": -0.908, "standard_error": 0.078, "cells": 128, "mean_from_the_stack_with_no_layer": -0.643}, "r2SCAN": {"vacuum_step_hafnia_less_silica_eV": -0.531, "slab_gap_eV": 4.303, "highest_filled_state_shares": {"O": 0.96, "Si": 0.0, "Hf": 0.04, "Ta": 0.0, "Sr": 0.0}, "lowest_empty_state_shares": {"O": 0.5, "Si": 0.04, "Hf": 0.22, "Ta": 0.18, "Sr": 0.07}, "threshold_shift_V": -0.97, "largest_force_left_eV_per_angstrom": 0.083, "dopants": {"Sr": {"effective_coordination_number": 5.5, "oxygen_bond_angstrom": 2.506, "share_of_its_oxygens_on_Si": 0.48, "share_of_its_oxygens_on_Hf": 0.52}, "Ta": {"effective_coordination_number": 4.34, "oxygen_bond_angstrom": 1.903, "share_of_its_oxygens_on_Si": 0.1, "share_of_its_oxygens_on_Hf": 0.6}}, "Si_O_Si_bridges": 43, "oxygens_on_one_Si": 10, "O_O_bonds": 0}, "structure_from_the_learned_potentials": {"cell_angstrom": [10.5, 10.5, 29.0], "elements": "O Si O O O O Si O O O Si O O O Si O O Si O Si O Si O O O Si O Si Si O Si Si O O O O Si O O O O O Si O O O O O Si Si Si Si O O O O O O O O Si O O Si Si Si O O Si O Si O O Hf O Hf Hf Hf Hf O Hf O Hf Hf O O Hf O Hf O Hf O Hf O O Hf O O O Hf O Hf O O O O O O O O O O Hf O O O O O O O O O O O Hf Hf Hf O Hf O O Hf O O O O Hf O Hf O Hf O O O Ta O O O Sr Sr O Sr O Sr O O Ta O Sr O Sr O O", "tags": "0101000010011010010001010111010000100011110111101101010110111110100100111122112212211212121122221111122122211221212221111222122111121211122221211111111111111111111", "positions_angstrom": [[2.121, 7.28, 5.135], [5.971, 8.869, 9.793], [10.264, 1.556, 7.87], [7.305, 3.07, 15.876], [2.691, 8.242, 7.625], [8.355, 8.876, 6.69], [4.831, 10.38, 6.019], [0.05, 10.174, 5.91], [6.977, 1.915, 11.649], [6.27, 8.581, 8.258], [0.687, 0.964, 6.647], [2.555, 9.792, 12.095], [1.285, 2.79, 9.996], [10.127, 7.461, 5.506], [0.241, 7.16, 10.84], [0.096, 8.623, 7.922], [5.405, 4.219, 6.285], [4.928, 4.968, 10.106], [1.073, 3.748, 7.475], [0.381, 2.865, 8.63], [3.674, 9.359, 5.441], [9.238, 4.705, 10.203], [3.021, 3.514, 5.612], [6.605, 7.715, 10.716], [0.8, 4.905, 5.152], [8.248, 2.986, 14.62], [7.292, 3.732, 13.445], [8.709, 10.346, 13.855], [0.868, 6.426, 5.719], [8.588, 1.459, 14.11], [1.425, 3.586, 5.9], [3.498, 0.993, 8.242], [4.831, 1.484, 5.545], [4.603, 10.494, 7.612], [6.728, 10.262, 10.198], [6.742, 6.724, 6.528], [9.913, 8.779, 6.46], [4.023, 2.496, 7.844], [3.352, 0.76, 9.832], [2.186, 4.491, 11.971], [7.595, 10.078, 12.69], [8.109, 5.79, 9.884], [6.857, 8.356, 6.772], [4.274, 5.911, 11.314], [2.748, 6.407, 13.737], [9.555, 3.729, 8.992], [6.232, 4.287, 10.868], [1.055, 6.288, 7.338], [3.448, 5.342, 12.7], [7.237, 3.484, 11.833], [1.317, 7.613, 8.228], [8.005, 7.001, 11.033], [0.813, 2.128, 5.497], [0.739, 7.488, 12.314], [2.126, 0.716, 7.389], [4.995, 0.315, 12.096], [2.764, 2.041, 12.021], [6.137, 9.443, 5.776], [3.812, 3.767, 10.03], [1.435, 7.452, 9.806], [3.743, 10.268, 11.104], [8.816, 3.702, 11.433], [4.405, 4.367, 13.561], [5.452, 5.758, 6.899], [6.594, 0.37, 11.678], [3.242, 7.932, 6.107], [4.287, 6.706, 6.292], [4.429, 9.018, 10.283], [4.372, 2.923, 6.301], [5.309, 5.519, 8.505], [2.599, 3.226, 10.963], [9.329, 7.912, 10.585], [4.45, 4.51, 20.194], [1.44, 8.889, 13.513], [2.594, 3.394, 21.844], [4.345, 4.808, 22.329], [9.218, 8.079, 16.341], [9.549, 3.177, 19.75], [4.344, 10.056, 22.343], [6.099, 5.92, 22.049], [2.43, 6.922, 15.837], [9.593, 3.391, 21.848], [0.844, 4.806, 22.329], [2.515, 8.533, 19.698], [8.001, 6.511, 16.307], [2.594, 0.668, 22.047], [4.508, 5.865, 18.473], [4.343, 8.682, 23.815], [7.873, 5.915, 18.427], [7.84, 3.433, 23.802], [6.174, 8.554, 19.752], [9.736, 3.658, 14.601], [9.595, 2.14, 23.431], [2.594, 8.642, 21.86], [4.341, 3.436, 23.8], [0.845, 10.054, 22.343], [4.714, 1.167, 16.582], [0.746, 2.12, 19.749], [0.805, 9.775, 20.142], [0.811, 5.887, 18.589], [10.293, 10.166, 13.432], [7.846, 4.806, 22.333], [0.844, 6.24, 23.86], [6.174, 7.111, 18.26], [4.345, 0.997, 23.86], [6.091, 3.396, 21.845], [6.092, 8.644, 21.86], [0.829, 4.566, 20.222], [7.804, 4.58, 20.201], [0.845, 0.996, 23.861], [0.847, 3.435, 23.8], [2.007, 2.729, 17.575], [2.595, 7.387, 23.439], [4.181, 7.347, 19.77], [7.85, 6.24, 23.863], [9.594, 0.663, 22.052], [6.096, 0.669, 22.049], [7.94, 7.255, 19.941], [2.901, 9.918, 18.136], [4.387, 2.078, 19.307], [4.386, 9.838, 20.22], [9.596, 5.918, 22.045], [9.592, 8.64, 21.858], [4.344, 6.242, 23.859], [6.166, 3.291, 19.744], [7.843, 10.054, 22.345], [6.095, 2.144, 23.43], [0.848, 7.274, 20.036], [2.475, 3.284, 19.627], [9.666, 7.089, 18.124], [7.812, 2.168, 19.276], [2.595, 2.145, 23.429], [6.061, 9.942, 18.222], [2.593, 5.921, 22.044], [4.144, 6.143, 16.46], [9.364, 9.517, 17.825], [9.553, 8.56, 19.736], [7.845, 0.995, 23.865], [9.596, 7.387, 23.439], [0.845, 8.682, 23.815], [6.096, 7.389, 23.44], [2.031, 7.442, 17.78], [7.84, 8.68, 23.816], [2.648, 4.968, 18.541], [4.465, 0.442, 18.235], [0.006, 5.533, 10.792], [0.244, 7.73, 15.108], [1.689, 2.435, 14.831], [10.133, 5.807, 13.677], [0.415, 2.088, 12.809], [6.151, 4.558, 18.151], [4.012, 2.012, 14.178], [2.626, 8.782, 15.052], [0.805, 0.486, 17.979], [9.974, 2.104, 16.821], [8.341, 9.555, 15.2], [0.802, 3.271, 16.221], [1.085, 5.244, 16.262], [7.74, 0.931, 17.102], [9.63, 4.552, 18.274], [6.091, 5.251, 15.236], [8.165, 6.466, 12.515], [7.866, 9.736, 20.253]]}, "structure_after_r2SCAN": {"cell_angstrom": [10.5, 10.5, 29.0], "elements": "O Si O O O O Si O O O Si O O O Si O O Si O Si O Si O O O Si O Si Si O Si Si O O O O Si O O O O O Si O O O O O Si Si Si Si O O O O O O O O Si O O Si Si Si O O Si O Si O O Hf O Hf Hf Hf Hf O Hf O Hf Hf O O Hf O Hf O Hf O Hf O O Hf O O O Hf O Hf O O O O O O O O O O Hf O O O O O O O O O O O Hf Hf Hf O Hf O O Hf O O O O Hf O Hf O Hf O O O Ta O O O Sr Sr O Sr O Sr O O Ta O Sr O Sr O O", "tags": "0101000010011010010001010111010000100011110111101101010110111110100100111122112212211212121122221111122122211221212221111222122111121211122221211111111111111111111", "positions_angstrom": [[2.121, 7.28, 5.135], [5.901, 8.92, 9.756], [10.264, 1.556, 7.87], [7.321, 3.255, 15.774], [2.691, 8.242, 7.625], [8.355, 8.876, 6.69], [4.831, 10.38, 6.019], [0.05, 10.174, 5.91], [6.616, 2.003, 11.696], [6.27, 8.581, 8.258], [0.687, 0.964, 6.647], [2.368, 9.824, 11.834], [1.254, 2.812, 10.002], [10.127, 7.461, 5.506], [0.161, 7.118, 10.829], [0.096, 8.623, 7.922], [5.405, 4.219, 6.285], [4.864, 5.017, 10.039], [1.073, 3.748, 7.475], [0.381, 2.865, 8.63], [3.674, 9.359, 5.441], [9.143, 4.689, 10.147], [3.021, 3.514, 5.612], [6.557, 7.81, 10.705], [0.8, 4.905, 5.152], [8.206, 3.143, 14.496], [7.25, 3.872, 13.338], [8.655, 10.516, 13.675], [0.868, 6.426, 5.719], [8.528, 1.62, 13.957], [1.425, 3.586, 5.9], [3.498, 0.993, 8.242], [4.831, 1.484, 5.545], [4.603, 10.494, 7.612], [6.564, 10.374, 10.114], [6.742, 6.724, 6.528], [9.913, 8.779, 6.46], [4.023, 2.496, 7.844], [3.356, 0.812, 9.817], [2.163, 4.612, 11.874], [7.55, 10.194, 12.531], [8.029, 5.797, 9.835], [6.857, 8.356, 6.772], [4.21, 6.046, 11.139], [2.802, 6.654, 13.504], [9.555, 3.758, 8.928], [6.15, 4.371, 10.812], [1.055, 6.288, 7.338], [3.422, 5.505, 12.534], [7.102, 3.524, 11.761], [1.317, 7.613, 8.228], [7.916, 7.014, 10.98], [0.813, 2.128, 5.497], [0.602, 7.506, 12.302], [2.126, 0.716, 7.389], [4.869, 0.191, 12.078], [2.749, 2.145, 12.003], [6.137, 9.443, 5.776], [3.757, 3.818, 9.957], [1.373, 7.387, 9.801], [3.671, 10.229, 11.013], [8.664, 3.598, 11.28], [4.405, 4.56, 13.392], [5.452, 5.758, 6.899], [6.427, 0.424, 11.62], [3.242, 7.932, 6.107], [4.287, 6.706, 6.292], [4.336, 8.995, 10.166], [4.372, 2.923, 6.301], [5.309, 5.519, 8.505], [2.579, 3.308, 10.936], [9.26, 7.885, 10.538], [4.619, 4.753, 19.837], [1.354, 9.021, 13.343], [2.768, 3.62, 21.474], [4.518, 5.034, 21.96], [9.263, 8.328, 16.117], [9.738, 3.345, 19.35], [4.517, 10.281, 21.974], [6.272, 6.146, 21.68], [2.564, 7.151, 15.559], [9.766, 3.616, 21.478], [1.017, 5.031, 21.96], [2.675, 8.744, 19.353], [8.245, 6.629, 15.906], [2.767, 0.894, 21.678], [4.688, 6.102, 18.127], [4.516, 8.907, 23.446], [8.032, 6.093, 18.114], [8.014, 3.658, 23.433], [6.355, 8.742, 19.391], [9.702, 3.791, 14.464], [9.768, 2.365, 23.062], [2.767, 8.868, 21.49], [4.514, 3.662, 23.431], [1.019, 10.279, 21.974], [4.832, 1.36, 16.292], [0.95, 2.319, 19.447], [0.982, 9.988, 19.765], [0.976, 6.124, 18.274], [10.224, 10.338, 13.239], [8.02, 5.032, 21.964], [1.017, 6.466, 23.491], [6.388, 7.336, 17.851], [4.518, 1.223, 23.49], [6.265, 3.621, 21.476], [6.265, 8.869, 21.49], [0.981, 4.774, 19.85], [8.004, 4.796, 19.817], [1.018, 1.222, 23.492], [1.02, 3.66, 23.431], [2.112, 3.019, 17.275], [2.768, 7.613, 23.07], [4.397, 7.596, 19.407], [8.023, 6.465, 23.494], [9.767, 0.888, 21.683], [6.27, 0.894, 21.68], [8.083, 7.46, 19.611], [3.059, 10.13, 17.794], [4.559, 2.313, 18.971], [4.553, 10.085, 19.859], [9.769, 6.144, 21.676], [9.766, 8.865, 21.489], [4.518, 6.467, 23.49], [6.321, 3.512, 19.399], [8.016, 10.279, 21.976], [6.268, 2.37, 23.061], [1.023, 7.482, 19.73], [2.645, 3.523, 19.29], [9.8, 7.314, 17.83], [7.946, 2.372, 19.004], [2.768, 2.37, 23.06], [6.2, 10.11, 17.865], [2.766, 6.146, 21.675], [4.297, 6.417, 16.126], [9.532, 9.773, 17.539], [9.715, 8.782, 19.411], [8.018, 1.22, 23.496], [9.769, 7.612, 23.07], [1.018, 8.907, 23.446], [6.27, 7.615, 23.071], [2.198, 7.686, 17.493], [8.013, 8.906, 23.447], [2.822, 5.225, 18.201], [4.62, 0.634, 17.952], [-0.121, 5.499, 10.822], [0.291, 8.022, 14.95], [1.587, 2.565, 14.693], [9.877, 6.042, 13.815], [0.358, 2.262, 12.664], [6.304, 4.801, 17.826], [3.988, 2.243, 14.123], [2.66, 9.024, 14.782], [0.99, 0.69, 17.626], [10.011, 2.378, 16.834], [8.276, 9.731, 15.013], [0.777, 3.528, 16.047], [1.182, 5.496, 15.945], [7.864, 1.106, 16.905], [9.841, 4.766, 17.88], [6.193, 5.634, 14.829], [7.973, 6.489, 12.475], [8.033, 9.956, 19.881]]}, "run_times": ["melt and quench of 2 cells with the learned potential PET-MAD, 64 runs (163 atoms): 2,571 to 5,003 s each on 4 vCPUs (AMD EPYC, Intel Xeon).", "r²SCAN relaxation, 128 runs (163 atoms): 130 to 856 s each on 16 vCPUs (AMD EPYC, Intel Xeon).", "HSE06 single point, 4 runs (163 atoms): 419 to 709 s each on 16 vCPUs (AMD EPYC, Intel Xeon)."]}